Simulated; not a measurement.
{"material": "amorphous Zr₆₃Bi₂₆Nb₆Ta₅ oxide", "family": "optical oxide films and glasses", "design": {"base": "Zr", "second": "Bi", "second_percent": 26, "third": "Nb", "third_percent": 6, "fourth": "Ta", "fourth_percent": 5}, "nominal_atomic_percent": {"Bi": 8.89, "Nb": 2.05, "O": 65.81, "Ta": 1.71, "Zr": 21.54}, "method": "One cell of this glass, which learned potentials quenched from the melt and DFT then relaxed. One cell's values scatter about the glass's. Springs kept the hot anions from pairing. So fast a quench leaves more disorder than a real glass has, and the composition may really crystallise or unmix. VASP then calculated the cells in r²SCAN+rVV10 at one k-point, without spin. A cell counts as relaxed if no force is over 0.15 eV/Å. A learned potential proposes how the ions follow a strain or a field, and directions in which it slides are pinned. That can leave one cell's modulus a fifth too high. The moduli are Voigt's averages, an upper bound. Neighbours are counted within 1.32 times the cation's usual distance to its three nearest anions, and their means are over the cations. The mean bond length averages each kind of bond's median. The formation energy is from the elements' crystals and molecules, whose runs had their own cutoff and k-meshes, with no correction. The electrons' responses are plain r²SCAN's. ε∞ and the Born charges are from our DFT code, by perturbation theory on a 3×3×3 mesh, and the ions' part of κ from its r²SCAN+rVV10 forces at one k-point. For the charges and the ions' part, our DFT code first relaxed each cell's atoms and volume again, in r²SCAN+rVV10. ε∞, the other values and any relaxed structure shown are of the cells as VASP had relaxed them. The spectrum is VASP's, of independent electrons on a 2×2×2 mesh, with the empty bands raised by HSE06's shift. Tauc's line is fitted where α is 30,000 to 200,000 per cm, and no gap is given where it ends well below the cells' lowest transitions. The index is at 633 nm, from our DFT code's ε∞, with that spectrum's dispersion.", "check_against_measurements": {"summary": "Against measurements on dense films and bulk glasses of oxides and oxynitrides, this method's mean error, and its root-mean-square error in a change, were: density 1% low and 5% (45 cases); Young's modulus 18% low and 21% (29 cases); index 1% high and 3% (34 cases); dielectric constant κ 3% low and 37% (76 cases); Tauc gap 13% low and 23% (31 cases, and 1 with no value). Over amorphous materials of all sorts, they were 1% high and 2% for 50 bond lengths, and 1% high and 13% for 53 coordination numbers. No formation energy or thermal conductivity was compared. Those cases had ε∞, the Born charges and the forces from VASP, so the index and κ with our DFT code's haven't been compared with measurements.", "properties": {"density": {"bar": "met", "least_change_taken_as_resolved": "12%"}, "Young's modulus": {"bar": "missed, with an error in a change of 21% (23% among films), against a bar of 11% and 64% for predicting no change", "least_change_taken_as_resolved": "26%"}, "refractive index": {"bar": "missed, with an error in a change of 4.1% among films, against a bar of 3.5% and 19% for predicting no change", "least_change_taken_as_resolved": "7%"}, "dielectric constant κ": {"bar": "missed, with an error in a change of 37% (45% among films), against a bar of 15% and 90% for predicting no change", "least_change_taken_as_resolved": "57%"}, "Tauc gap": {"bar": "missed, with an error in a change of 23%, against a bar of 9% and 39% for predicting no change", "least_change_taken_as_resolved": "26%"}, "mean bond length": {"bar": "missed, with an error in a change of 2.7% among films, against a bar of 2% and 22% for predicting no change", "least_change_taken_as_resolved": "4%"}, "mean coordination number": {"bar": "missed, with an error in a change of 13% (15% among films), against a bar of 10% and 69% for predicting no change", "least_change_taken_as_resolved": "17%"}}}, "known_limit": "In the comparison with measurements, five of nine films with much La or Zr had a calculated κ of 1.6 to 1.8 times the measured one, though two of LaLuO₃ had a third too little. So a rise in κ that comes from adding either may not be real.", "atoms_in_the_cell": {"Bi": 10, "Nb": 2, "O": 67, "Ta": 2, "Zr": 21}, "density_g_per_cm3": 6.522, "youngs_modulus_gpa": 108.772, "mean_coordination": 6.257, "mean_bond_length_angstrom": 2.186, "formation_energy_ev_per_atom": -2.972, "static_dielectric_constant": 30.116, "refractive_index": 2.264, "tauc_gap_ev": 4.125, "bulk_modulus_gpa": 92.185, "shear_modulus_gpa": 41.728, "electronic_dielectric_constant": 4.886, "hse06_gap_between_levels_at_gamma_ev": 4.182, "failures": [], "structure_from_the_learned_potential": {"cubic_cell_side_angstrom": 11.278, "positions_angstrom": {"Bi": [[5.536, 10.594, 9.877], [4.233, 5.349, 7.048], [0.973, 0.453, 5.573], [7.729, 4.839, 4.806], [3.197, 5.119, 0.834], [2.513, 1.558, 8.831], [6.805, 3.129, 9.349], [0.749, 9.364, 3.184], [9.331, 1.658, 3.587], [6.581, 7.799, 7.59]], "Nb": [[6.107, 6.165, 10.762], [7.009, 1.34, 1.324]], "O": [[2.526, 3.547, 5.282], [0.925, 5.981, 5.634], [8.618, 9.015, 1.207], [9.515, 8.68, 7.237], [2.871, 0.984, 6.815], [6.159, 6.006, 6.034], [5.639, 2.681, 6.055], [10.824, 7.539, 2.382], [5.496, 0.083, 5.959], [1.421, 5.118, 2.735], [10.378, 10.988, 4.252], [7.255, 7.678, 9.954], [4.585, 7.123, 0.002], [9.623, 10.998, 9.362], [5.2, 1.209, 0.967], [3.564, 11.262, 9.672], [7.09, 6.265, 1.123], [3.647, 6.434, 5.243], [9.273, 5.332, 2.852], [0.96, 0.055, 9.2], [1.553, 8.783, 9.759], [9.489, 5.92, 5.266], [4.309, 6.506, 2.531], [7.068, 6.476, 3.636], [2.701, 10.318, 1.937], [1.609, 3.867, 11.22], [2.009, 7.287, 0.848], [0.611, 2.286, 2.508], [9.535, 6.496, 0.563], [5.704, 8.704, 5.518], [2.088, 1.105, 0.428], [4.914, 0.47, 3.568], [7.581, 0.013, 0.186], [10.188, 0.818, 0.789], [5.471, 6.263, 8.746], [7.862, 10.832, 5.821], [11.171, 6.282, 9.925], [7.739, 2.977, 2.338], [8.469, 2.188, 8.117], [10.945, 8.04, 4.886], [7.587, 0.406, 2.944], [5.281, 8.932, 2.979], [10.749, 10.996, 7.005], [3.312, 3.159, 2.245], [2.175, 4.041, 7.823], [6.119, 1.056, 8.611], [0.704, 8.061, 7.38], [0.012, 2.64, 9.613], [3.738, 9.302, 11.167], [0.247, 9.667, 0.664], [2.329, 8.002, 3.563], [0.164, 2.317, 6.896], [5.297, 4.479, 10.907], [7.598, 2.646, 11.202], [0.054, 3.833, 4.556], [11.067, 4.936, 7.661], [8.178, 8.905, 3.983], [10.236, 3.764, 0.682], [2.695, 5.852, 9.834], [8.357, 2.215, 5.345], [4.953, 8.94, 8.64], [3.182, 7.253, 7.522], [2.597, 1.401, 3.937], [10.086, 8.6, 10.081], [8.759, 6.278, 7.901], [7.911, 5.021, 10.266], [1.839, 9.791, 5.405]], "Ta": [[0.873, 4.004, 6.369], [1.802, 3.389, 3.436]], "Zr": [[0.105, 7.591, 0.291], [5.268, 7.15, 4.227], [9.413, 9.621, 5.401], [9.011, 6.734, 9.802], [3.363, 7.761, 9.545], [2.081, 7.772, 5.776], [11.141, 9.541, 8.515], [3.471, 0.98, 2.136], [10.281, 1.384, 8.41], [0.26, 2.281, 0.48], [6.308, 10.235, 4.325], [9.476, 10.393, 0.05], [4.217, 1.468, 5.34], [8.48, 7.425, 2.296], [10.407, 6.799, 6.825], [7.073, 1.291, 6.647], [2.059, 10.423, 11.066], [11.051, 5.96, 3.771], [1.046, 4.712, 9.471], [8.515, 4.449, 1.007], [3.667, 8.266, 1.797]]}}, "structure_relaxed_by_dft": {"cubic_cell_side_angstrom": 11.272, "positions_angstrom": {"Bi": [[5.52, 10.601, 9.884], [4.264, 5.311, 7.058], [0.949, 0.485, 5.554], [7.723, 4.757, 4.755], [3.279, 5.067, 0.83], [2.491, 1.56, 8.802], [6.79, 3.131, 9.329], [0.787, 9.37, 3.185], [9.36, 1.651, 3.538], [6.61, 7.795, 7.555]], "Nb": [[6.12, 6.186, 10.751], [6.979, 1.358, 1.327]], "O": [[2.545, 3.526, 5.289], [0.933, 5.97, 5.616], [8.64, 9.021, 1.206], [9.487, 8.676, 7.226], [2.869, 0.947, 6.777], [6.167, 6.011, 6.055], [5.642, 2.713, 6.028], [10.823, 7.513, 2.387], [5.495, 0.109, 5.928], [1.4, 5.1, 2.763], [10.379, 10.995, 4.238], [7.265, 7.67, 9.973], [4.588, 7.115, 0.023], [9.589, 10.995, 9.358], [5.168, 1.225, 0.923], [3.522, 11.218, 9.617], [7.073, 6.26, 1.14], [3.654, 6.398, 5.252], [9.233, 5.328, 2.873], [0.912, 0.089, 9.19], [1.586, 8.814, 9.688], [9.528, 5.741, 5.306], [4.341, 6.495, 2.531], [7.085, 6.504, 3.673], [2.705, 10.302, 1.922], [1.655, 3.828, 11.209], [1.992, 7.382, 0.857], [0.634, 2.244, 2.497], [9.504, 6.493, 0.58], [5.693, 8.707, 5.524], [2.078, 1.095, 0.401], [4.914, 0.5, 3.535], [7.537, 0.011, 0.197], [10.115, 0.855, 0.848], [5.453, 6.285, 8.757], [7.859, 10.837, 5.819], [11.169, 6.271, 9.974], [7.712, 3.001, 2.358], [8.462, 2.205, 8.11], [10.839, 7.975, 4.869], [7.584, 0.425, 2.946], [5.296, 8.936, 2.977], [10.714, 10.988, 6.995], [3.332, 3.152, 2.276], [2.191, 4.065, 7.829], [6.111, 1.084, 8.595], [0.683, 8.042, 7.353], [11.267, 2.656, 9.628], [3.783, 9.311, 11.147], [0.227, 9.709, 0.617], [2.382, 7.998, 3.596], [0.229, 2.313, 6.958], [5.292, 4.469, 10.894], [7.602, 2.649, 11.207], [0.07, 3.762, 4.58], [11.075, 4.955, 7.681], [8.153, 8.927, 3.971], [10.257, 3.772, 0.735], [2.705, 5.867, 9.854], [8.39, 2.227, 5.34], [4.972, 8.94, 8.624], [3.175, 7.235, 7.519], [2.576, 1.371, 3.932], [10.076, 8.589, 10.061], [8.73, 6.294, 7.897], [7.903, 5.015, 10.27], [1.743, 9.772, 5.359]], "Ta": [[0.881, 4.02, 6.386], [1.791, 3.369, 3.457]], "Zr": [[0.081, 7.61, 0.318], [5.274, 7.141, 4.248], [9.404, 9.626, 5.393], [9.029, 6.716, 9.809], [3.4, 7.773, 9.525], [2.097, 7.746, 5.782], [11.13, 9.53, 8.499], [3.458, 0.981, 2.109], [10.272, 1.383, 8.409], [0.256, 2.267, 0.469], [6.304, 10.243, 4.306], [9.453, 10.418, 0.054], [4.207, 1.489, 5.317], [8.457, 7.432, 2.312], [10.373, 6.791, 6.797], [7.076, 1.313, 6.619], [2.067, 10.397, 11.043], [11.026, 5.942, 3.764], [1.064, 4.725, 9.493], [8.508, 4.442, 1.008], [3.687, 8.251, 1.796]]}}, "run_times": ["r²SCAN response to a field in our DFT code, 8 runs (96 to 102 atoms): 33 to 47 s each on one H100.", "r²SCAN+rVV10 relaxation in our DFT code, 4 runs (96 to 102 atoms): 49 to 242 s each on 8 vCPUs (AMD EPYC, Intel Xeon).", "r²SCAN+rVV10 force constants in our DFT code, along moves proposed by the learned potential PET-MAD-S 1.6, 4 runs (96 to 102 atoms): 185 to 226 s each on 8 vCPUs (AMD EPYC)."]}